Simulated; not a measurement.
{"formula": "MnTe", "space_group": "Pnma", "property": "Bader charges", "method": {"name": "r²SCAN+rVV10, with Bader's analysis of the density", "program": "our DFT code", "known_error": "In our tests on over 100 crystals, our DFT code's and VASP's mean charges of an element differed by 0.01 e in the median, and by about 0.3 e at most, in perchlorates, where our DFT code's match a calculation with all the electrons."}, "notes": ["A Bader charge is not an oxidation state: in a salt it's usually smaller, and in an alloy it also counts how the atoms share the space.", "Our own script averages the atoms' charges, and gives any maximum of the density on a bond between two like atoms of a non-metal or metalloid to those atoms.", "The values leave out spin–orbit coupling.", "The remaining notes are on the crystal's structure and ground state.", "Without a U, the gap in r²SCAN+rVV10 of a compound with moments on an open d shell can be several times too narrow.", "With spin–orbit coupling a gap in r²SCAN+rVV10 is usually too narrow, so it needn't be nearer the real one than the gap without.", "r²SCAN+rVV10 can choose the wrong magnetic order, or give one to a crystal that really has none."], "caution": "The crystal's structure or ground state is in some doubt; see the notes after the results.", "values": {"mean_charges_e": {"Mn": 0.93, "Te": -0.93}, "mean_basin_volumes_Å3": {"Mn": 16.4, "Te": 43.2}}, "structure": {"cell": {"a": 7.043, "b": 4.513, "c": 7.493}, "sites": [["Mn", "4c", 0.1231, 0.25, 0.0955], ["Te", "4c", 0.2387, 0.25, 0.4426]], "relaxed_in": "r²SCAN+rVV10", "starting_structure": "a calculated one from the Materials Project"}, "ground_state": {"method": "r²SCAN+rVV10", "program": "our DFT code", "energy_above_hull_meV_per_atom": 45, "magnetic_order": "antiferromagnetic"}, "notes_on_the_results": {"notes": ["The remaining notes are on the crystal's structure and ground state.", "The crystal's relaxation moved far from the starting structure.", "The crystal's relaxation began in space group P2_1/m with 8 atoms in the primitive cell, and ended within 0.03 Å of the higher symmetry of space group Pnma.", "The crystal lies 45 meV per atom above another structure of this formula, one from our own calculations in space group P4/nmm.", "Another structure of this formula, a measured one (COD 1537607) in space group P6_3/mmc, lies 33 meV per atom below the crystal."]}, "run_times": {"this_property": ["Our DFT code, r²SCAN+rVV10 single point with Bader charges (8 atoms, 168 k-points, spin-polarised): 22 s on 16 vCPUs (AMD EPYC)."]}}